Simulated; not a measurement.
{"subject": "Segregation of Cu in place of Al to the coincidence interface of NiAl(110) with O-terminated α-quartz SiO2(0001)", "series": ["Guests in place of Al at the coincidence interface of NiAl(110) with O-terminated α-quartz SiO2(0001), in which the guest changes", "Cu in place of Al at the interfaces of NiAl (CsCl type), in which the other material or the faces that meet changes"], "method": "Plane-wave PAW r²SCAN, at a cutoff of 540 eV, with no spin–orbit coupling, zero-point energy or entropy. The periodic cell has 320 sites and one guest for every 1.74 nm² of the interface, 8.6 Å from its images. Its size is fixed, and its second interface, whose atoms are held, is 12.1 Å away across the NiAl. The learned potential PET-MAD proposed forms at the interface from 118 starts. r²SCAN relaxed 8 of those forms, mostly the likeliest to be lowest. The perfect crystal, in a cell of 128 sites, was searched likewise. Throughout, the perfect crystal included, the guest replaces one Al atom. It may prefer another sort of site, which isn't compared here. A guest beside a vacancy wasn't tried, and a large one may lie lower there. Nor was it tried on the sites of the SiO2 or inside that, where it may lie lower. Relaxations ran to 0.015 eV/Å, looser than the program's default, on 2 k-points with a Gaussian smearing of 0.25 eV. Each energy is a single point on 14 k-points, at a smearing of 0.15 eV, with a search for lower electronic states, extrapolated to no smearing. In those the program solves a few k-points and interpolates to the rest, which isn't its default, and the search's trials take a coarser mesh. The other cells' meshes are about as dense. The other methods are such single points on r²SCAN's lowest structures, scaled to their own volume of NiAl: PBEsol (510 eV, lengths × 0.9993) and RPBE (510 eV, lengths × 1.0186). Neighbours are an element's atoms up to 1.25 times as far as its nearest. A segregation energy is a form's energy less that of the guest's lowest form in the perfect crystal, so a negative one means that the interface binds it. Whether the guest would dissolve or precipitate isn't tested.", "known_errors": "In our tests on 6 cases at interfaces, twice the area moved the lowest segregation energy by 0.04 eV on average (8% of the mean size, and at most 0.11 eV), and the change in the work of separation by 0.07 eV on average (8% of the mean size, and at most 0.18 eV). Harder searches on other potentials found a form over 0.05 eV lower, in the bulk or at the interface, in none of 20 random cases, and on the faces in 4 of 20. None of those tests had a compound wire or SiO2. ", "lab_check": "Too few measurements could be compared to pass or fail our segregation energies at interfaces. Against the only one, a loosely measured enthalpy at Al's interface with Al₂O₃, r²SCAN bound the guest too weakly, by 57% of the measured size.", "clean_interface": {"method": "r²SCAN", "surface_cells_of_wire_and_partner": [15, 8], "angle_between_their_shortest_lattice_vectors_deg": 30.0, "wire_strain_percent": 0, "partner_principal_strains_percent": [2.9, 0.8], "wire_thickness_A": 12.1, "partner_thickness_A": 10.9, "wire_atoms_in_a_full_layer": 30, "wire_atoms_added_at_the_interface": 4, "wires_outer_layers": [{"atoms": 5, "spacing_from_the_partners_first_layer_A": 0.46}, {"atoms": 29, "spacing_from_the_partners_first_layer_A": 2.39}], "pairs_across_the_interface": {"Al-O": {"shortest_A": 1.72, "within_2.24_A": {"pairs_per_nm2": 14.4, "mean_A": 1.88}}, "Al-Si": {"shortest_A": 2.82}, "Ni-O": {"shortest_A": 2.18, "within_2.28_A": {"pairs_per_nm2": 1.1, "mean_A": 2.21}}, "Ni-Si": {"shortest_A": 3.21}}, "work_of_separation_J_m2": 5.68, "parted_face": "The faces keep the interface's own arrangement or number of atoms, so they aren't both perfect.", "work_of_adhesion_against_a_perfect_face_J_m2": 5.0, "work_of_parting_one_layer_within_the_wire_J_m2": 3.37, "bonds_that_the_partners_bare_face_formed_A": {"O-O": [1.44, 1.61, 1.61, 1.61, 1.61, 1.62, 1.62]}, "partner": "Every layer of it has distorted, by 0.31 to 1.19 Å.", "found_by": "learned potentials' searches over translations and the number of the wire's formula units, with the lowest forms relaxed in r²SCAN. The orientation and termination were chosen, and the interface was kept sharp.", "antisites": "The clean interface already has Ni on sites of the crystal's Al (1.3 to 1.6 Å from the plane). Sites here are named by their atoms in the clean cell. So a guest or vacancy in such an atom's place is really on the other sublattice, and its binding includes that antisite's removal, while the other element in its place restores the crystal's order."}, "in_the_perfect_crystal": [{"form": "in place of Al", "r²SCAN": {"site_without_the_guest": {"neighbours": "8 Ni at a mean 2.48 Å and 6 Al at a mean 2.86 Å", "Voronoi_volume_A3": 11.7}, "guest_to_neighbours_A": {"Ni": [2.5, 2.5, 2.5, 2.5, 2.51, 2.51, 2.51, 2.51], "Al": [2.82, 2.82, 2.82, 2.82, 2.82, 2.82]}, "guest_Voronoi_volume_A3": 11.9, "largest_move_of_the_host_A": 0.04, "guest_Bader_charge_e": -0.11}}], "at_the_interface": [{"form": "in place of Al, 1.4 Å from the plane", "such_places_per_nm2": 0.57, "r²SCAN": {"site_without_the_guest": {"neighbours": "6 Ni at a mean 2.43 Å, 6 Al at a mean 2.97 Å and 5 O at a mean 3.57 Å", "Voronoi_volume_A3": 14.0}, "guest_to_neighbours_A": {"Ni": [2.43, 2.44, 2.45, 2.47, 2.52, 2.52], "Al": [2.62, 2.82, 2.82, 2.83, 3.08, 3.23], "O": [3.13, 3.14, 3.44, 3.85, 3.91]}, "guest_Voronoi_volume_A3": 13.9, "largest_move_of_the_host_A": 0.15, "guest_Bader_charge_e": -0.25, "segregation_energy_eV": -0.16}}, {"form": "in place of Al, 3.5 Å from the plane", "such_places_per_nm2": 0.57, "r²SCAN": {"site_without_the_guest": {"neighbours": "8 Ni at a mean 2.45 Å and 6 Al at a mean 2.92 Å", "Voronoi_volume_A3": 11.5}, "guest_to_neighbours_A": {"Ni": [2.35, 2.45, 2.46, 2.47, 2.47, 2.47, 2.49, 2.5], "Al": [2.6, 2.63, 2.69, 2.98, 3.22]}, "guest_Voronoi_volume_A3": 11.3, "largest_move_of_the_host_A": 0.1, "guest_Bader_charge_e": -0.24, "segregation_energy_eV": -0.12}}, {"form": "in place of Al, 3.5 Å from the plane", "such_places_per_nm2": 0.57, "r²SCAN": {"site_without_the_guest": {"neighbours": "8 Ni at a mean 2.46 Å and 6 Al at a mean 2.90 Å", "Voronoi_volume_A3": 11.5}, "guest_to_neighbours_A": {"Ni": [2.39, 2.43, 2.45, 2.45, 2.46, 2.5, 2.53, 2.54], "Al": [2.61, 2.61, 2.68, 2.93, 3.12]}, "guest_Voronoi_volume_A3": 11.4, "largest_move_of_the_host_A": 0.08, "guest_Bader_charge_e": -0.25, "segregation_energy_eV": -0.1}}, {"form": "in place of Al, 3.3 Å from the plane", "such_places_per_nm2": 0.57, "r²SCAN": {"site_without_the_guest": {"neighbours": "7 Ni at a mean 2.45 Å and 6 Al at a mean 2.90 Å", "Voronoi_volume_A3": 12.8}, "guest_to_neighbours_A": {"Ni": [2.41, 2.46, 2.48, 2.49, 2.5, 2.5, 2.56], "Al": [2.6, 2.74, 2.87, 2.9, 2.96, 2.97]}, "guest_Voronoi_volume_A3": 12.7, "largest_move_of_the_host_A": 0.13, "guest_Bader_charge_e": -0.2, "segregation_energy_eV": -0.03}}, {"form": "in place of Al, 3.4 Å from the plane", "such_places_per_nm2": 0.57, "r²SCAN": {"site_without_the_guest": {"neighbours": "8 Ni at a mean 2.46 Å and 6 Al at a mean 2.85 Å", "Voronoi_volume_A3": 11.4}, "guest_to_neighbours_A": {"Ni": [2.36, 2.43, 2.45, 2.47, 2.48, 2.5, 2.55, 2.58], "Al": [2.68, 2.71, 2.76, 2.79, 2.96, 2.96]}, "guest_Voronoi_volume_A3": 11.5, "largest_move_of_the_host_A": 0.08, "guest_Bader_charge_e": -0.15, "segregation_energy_eV": 0.0}}, {"form": "in place of Al, 3.4 Å from the plane", "such_places_per_nm2": 0.57, "r²SCAN": {"site_without_the_guest": {"neighbours": "8 Ni at a mean 2.43 Å and 6 Al at a mean 2.95 Å", "Voronoi_volume_A3": 11.4}, "guest_to_neighbours_A": {"Ni": [2.38, 2.39, 2.42, 2.43, 2.47, 2.47, 2.49, 2.51], "Al": [2.68, 2.74, 2.84, 2.85, 3.2, 3.26]}, "guest_Voronoi_volume_A3": 11.4, "largest_move_of_the_host_A": 0.14, "guest_Bader_charge_e": -0.14, "segregation_energy_eV": 0.06}}, {"form": "in place of Al, 1.3 Å from the plane (the roomiest site)", "such_places_per_nm2": 0.57, "r²SCAN": {"site_without_the_guest": {"neighbours": "7 Ni at a mean 2.51 Å, 4 Al at a mean 2.99 Å and 2 O at a mean 3.17 Å", "Voronoi_volume_A3": 15.5}, "guest_to_neighbours_A": {"Ni": [2.44, 2.45, 2.46, 2.46, 2.47, 2.49, 2.97], "Al": [2.81, 2.84, 2.85, 2.91], "O": [3.01, 3.21]}, "guest_Voronoi_volume_A3": 14.8, "largest_move_of_the_host_A": 0.45, "guest_Bader_charge_e": -0.05, "segregation_energy_eV": 0.22}}], "lowest_form": {"segregation_energy_eV": {"r²SCAN": -0.16, "PBEsol": -0.11, "RPBE": -0.17}, "agreement": "The methods agree on the sign. In r²SCAN, PBEsol and RPBE the interface binds the guest. They span 0.06 eV, or 35% of the largest."}, "cohesion": {"method": "The cell is parted between its two materials by 13 Å of vacuum, with a dipole correction, and relaxed. The change in the work of separation is the guest's energy on the faces less that in its lowest form at the interface (Rice and Wang's measure), so a positive one strengthens it and a negative one embrittles it. This is ideal brittle parting, with no plasticity, and it matters only as far as the guest gathers there. r²SCAN relaxed 4 of the potential's forms on the faces. The two materials stay joined at the cell's second interface.", "lab_check": "This sort missed its lab check, of the sign of a guest's effect on adhesion. With the guest in the lowest form that counted on either face, r²SCAN (in some cases r²SCAN+rVV10) had the right sign in 12 of 13 cases where it lowers a measured adhesion, and in 6 of 11 where it raises one (3 of 11 before we found values on oxides' faces unsound, and stopped counting them). With the guest kept on the wire's face those were 9 of 13 and 9 of 11. Most of the measurements are loose, and a bare face can be far more reactive than a real one.", "doubts": ["The bare oxygen-rich face is far more reactive than a real one, and the lowest way of pairing its oxygens wasn't searched for.", "Some of these results are doubtful; see the notes after them."], "with_the_guest_on_the_face_of_the_wire": {"form": "0.2 Å beneath the outermost plane of the face of NiAl, with one Al site left empty 2.3 Å away", "r²SCAN": {"site_without_the_guest": {"neighbours": "2 Ni at a mean 2.41 Å and 3 Al at a mean 2.79 Å"}, "guest_off_that_site_A": 2.29, "guest_to_neighbours_A": {"Ni": [2.37, 2.52, 2.69], "Al": [2.38, 2.39, 2.45]}, "largest_move_of_the_host_A": 0.36, "guest_Bader_charge_e": -0.8, "change_in_work_function_eV": -0.06, "segregation_energy_eV": -1.21}, "change_in_work_of_separation_eV_per_guest": {"r²SCAN": -1.04, "PBEsol": -0.97, "RPBE": -1.03}, "at_this_coverage": {"r²SCAN": {"J_m2": -0.1, "percent_of_the_clean_work": -1.7}}, "agreement": "The methods agree on the sign. In r²SCAN, PBEsol and RPBE it lowers the work of this parting, which may not be the easiest. They span 0.07 eV, or 7% of the largest."}, "with_the_guest_on_the_face_of_the_other_material": "No value is given. That parting may be the easier one.", "notes_on_the_results": {"doubts": ["In r²SCAN, PBEsol and RPBE, on the faces, the cell without the guest is magnetic, and the guest can change its moments.", "The clean NiAl parts more easily within itself, so this isn't where the joint would break, and its own atoms may also gain by staying on the other face.", "So its faces are metastable, and the value of a guest that disturbs them is unsure by up to about 1.0 eV."]}}, "structure": {"about": "The lowest form at the interface, relaxed in r²SCAN, in Å, from the guest outwards. The interface is normal to z.", "cell": [[8.591, 0.0, 0.0], [0.0, 20.248, 0.0], [-0.206, -1.118, 22.998]], "atoms": "Cu 0.00 0.00 0.00; Ni -1.38 -0.01 -2.01; Ni 1.60 0.00 -1.84; Ni 1.51 -1.93 0.03; Ni 1.45 2.00 0.02; Ni -1.29 2.15 -0.19; Ni -1.44 -2.07 -0.16; Al -2.59 0.07 0.34; Al -0.64 1.76 2.10; Al 0.12 -2.06 -1.93; Al 0.15 2.00 -2.00; Al 3.04 0.01 0.46; O 1.16 1.98 2.14; O -2.26 0.52 2.12; Al -0.37 -2.60 1.87; O 1.23 -2.12 2.41; O -1.41 -1.88 3.05; Si -1.89 -0.43 3.39; O -0.62 0.59 3.82; Al 0.14 0.00 -3.95; Al -2.77 2.04 -2.01; Al -2.79 -2.02 -2.05; O 3.34 0.60 2.16; Al 2.94 -2.02 -1.90; Al 2.94 2.08 -1.89; Al 0.15 4.07 0.09; Ni 0.00 -4.11 0.02; Si 2.44 1.59 3.03; O -0.94 3.21 3.00; Ni -4.20 0.02 -1.80; Ni -4.10 -2.02 -0.08; Ni -4.13 2.05 -0.10; Ni -1.31 2.00 -3.97; Ni -1.31 -2.00 -3.98; Ni 1.54 -2.03 -3.95; Ni -1.32 4.06 -2.00; Ni 1.56 2.04 -3.98; Ni -1.38 -4.06 -2.09; Ni 1.51 4.06 -2.01; Ni 1.54 -4.06 -2.01; Al -2.81 0.01 -3.96; Al 2.78 -3.99 0.20; Al 2.96 0.02 -3.90; Al -2.64 -4.12 0.33; O 1.88 0.99 4.45; Si 2.35 -2.93 3.21; Al -2.79 4.09 0.28; Ni 2.98 4.02 -0.07; Si 0.41 0.80 5.09; O 2.97 -4.04 2.17; O 3.46 -1.91 3.78; O -2.99 -0.52 4.56; Al 0.10 4.04 -4.00; O 3.30 3.01 3.55; O -0.71 -4.37 3.62; Al 0.10 -4.04 -4.05; Si -2.09 4.20 3.39; O -3.16 4.35 2.15; O 0.31 -0.52 5.99; O -3.02 -4.65 2.39; O 1.69 -3.72 4.48; Al 3.61 4.44 2.07; Ni -1.34 0.00 -5.96; Ni -4.21 -4.02 -1.92; Ni -4.23 2.05 -3.95; Ni -4.14 4.08 -2.00; Ni -4.26 -2.02 -3.96; Ni -1.25 6.05 -0.12; Ni 1.53 6.00 -0.05; Ni 1.56 0.01 -6.02; Ni 1.54 -6.02 -0.34; Ni -1.37 -6.09 -0.38; O -0.06 2.10 5.90; Al -2.74 4.05 -3.98; Al 0.11 -2.01 -6.02; Al 0.11 2.03 -6.02; Al -2.80 -4.03 -4.06; Al 0.14 6.09 -1.97; Al 2.97 4.07 -3.97; Al 2.95 -4.04 -4.03; Al 0.10 -6.09 -2.18; Si 0.22 -4.18 4.96; Al 0.07 -6.34 1.52; O -2.93 3.57 4.62; O -0.47 -3.04 5.85; Si -1.92 -5.43 3.30; Si -4.20 -1.50 5.03; Al -2.77 2.03 -5.96; Al -2.79 -2.02 -5.99; Al -2.74 6.08 -1.95; O -1.49 5.64 3.84; Al 2.98 2.03 -5.99; Al 2.94 -2.01 -6.04; Al -2.85 -6.05 -2.18; Al 2.95 6.09 -1.94; Si -0.25 -1.78 6.82; Al 4.01 -5.50 2.04; Al 3.01 -6.08 -2.18; O 1.29 -6.49 2.76; O 3.64 -0.62 6.16; O 0.38 4.71 5.46; O 3.13 5.83 2.96; O -1.34 -6.69 2.53; Si 4.13 3.34 5.01; Ni -1.29 6.07 -3.92; Ni 4.34 0.00 -5.95; O -3.71 -2.90 5.68; Ni -4.25 -6.04 -0.19; Ni -1.32 4.04 -6.05; Ni 1.51 4.04 -6.03; Ni -1.33 -4.05 -6.07; Ni -4.22 6.10 -0.09; Ni 1.53 6.08 -3.96; Ni 1.53 -4.04 -6.07; Ni -1.36 -6.05 -4.14; Si 0.14 3.57 6.57; O 4.07 2.05 5.97; Ni 1.56 -6.10 -4.16; Si -0.21 6.05 4.75; O -1.67 -1.39 7.49; O 0.89 6.80 3.86; Al 0.07 0.05 -7.93; O -2.65 -5.94 4.66; Si 3.90 0.77 6.95; O 0.24 -5.58 5.74; Ni 0.15 -8.01 -0.29; O 1.70 7.71 1.56; Si 2.22 7.13 3.04; Al 0.11 8.13 0.43; O 3.62 4.71 5.69; O 2.54 1.04 7.80; O 0.82 -2.17 7.94; Ni -4.13 4.07 -5.97; O 3.64 -6.63 3.54; Al -2.81 -0.01 -7.88; Ni -4.18 6.11 -3.92; O 1.47 3.47 7.50; Ni -1.36 -2.00 -8.06; Ni -1.30 8.10 -1.87; Ni -1.43 2.07 -8.07; Al -2.68 8.01 0.21; Ni -1.44 -8.06 -2.11; Al -2.64 -8.03 0.22; Ni 1.62 2.04 -8.07; Ni 4.35 -4.04 -6.06; Ni 1.47 8.17 -1.79; O -1.16 3.89 7.46; Ni 1.49 -1.96 -8.13; Al 2.90 -7.98 0.17; Ni -4.21 -6.06 -4.25; Al 0.14 6.08 -5.98; Ni 1.66 -8.09 -2.11; Si 2.27 -7.68 3.09; O -3.36 0.62 7.89; Al 3.02 0.05 -8.10; Al 0.11 -6.07 -6.17; Al 2.97 8.15 0.19; O 3.79 -5.36 5.93; O 3.12 -3.47 7.55; Si -4.23 -4.03 6.71; Si -2.33 -0.43 8.61; Al -2.72 6.09 -5.94; O -1.36 8.75 1.49; Al 2.95 6.09 -5.92; Al 0.08 4.04 -8.05; Al 0.07 -3.99 -8.08; Al 0.12 8.13 -3.90; Al 0.10 -8.09 -4.09; Si 2.02 2.38 8.55; Al -2.74 -6.08 -6.20; Si -4.13 -6.47 4.99; O 2.84 -8.52 1.87; Al 2.93 -6.09 -6.22; Ni -4.16 2.09 -7.95; O -0.65 7.12 5.87; O -2.95 -4.42 7.61; Ni -4.13 8.12 -1.88; Si 2.11 -2.84 8.62; Ni -4.15 -8.14 -1.85; Ni -4.21 -2.05 -8.07; Al 3.03 4.09 -7.87; Al -2.80 -4.04 -8.01; Al -2.72 8.11 -3.92; O -1.09 0.28 9.37; Al -2.73 4.13 -8.08; Al 2.96 8.12 -3.90; Al -2.79 -8.10 -4.10; Al 2.93 -4.03 -8.09; Si -0.16 -6.89 6.60; Al 3.02 -8.11 -4.10; O 3.07 8.37 3.68; O -3.89 7.17 5.32; O -3.09 5.66 7.30; Si 4.21 6.06 6.41; O 1.64 -8.68 4.20; O 0.81 2.04 9.56; O -2.78 -9.31 1.51; Ni -1.42 0.17 -9.76; Si -2.06 4.94 8.31; O -0.48 -8.14 5.62; Ni 1.38 -0.01 -9.85; O 2.84 -1.65 9.41; Ni -1.21 6.10 -7.95; O -1.51 -6.63 7.46; Ni -1.27 8.10 -5.92; Ni 1.57 -10.04 -0.19; O -0.80 -9.57 3.33; Ni 1.49 8.14 -5.92; Al 0.14 2.12 -9.95; Al 0.03 -10.02 -1.90; Ni 1.55 6.06 -8.08; O -2.97 9.12 3.56; O -0.72 -4.78 9.02; Ni -1.31 -8.08 -6.15; Si -2.06 -5.46 8.45; O -3.16 -1.28 9.69; Ni 1.53 -8.10 -6.14; O 3.31 2.95 9.30; Si 0.15 -9.25 4.62; Ni -1.27 -6.07 -8.30; O 3.03 6.65 7.35; Al -0.08 -1.83 -10.22; Si -1.98 9.91 2.51; Ni 1.44 -6.04 -8.37; O 1.13 -7.15 7.53; Si -0.10 1.03 10.40; Si -4.16 8.58 4.55; O 1.66 -4.01 9.64; O -4.23 -7.94 5.57; Ni -3.80 0.66 -9.87; Al -2.71 10.12 -1.94; O -2.88 4.08 9.41; Ni 1.74 4.03 -9.75; Al -2.89 -1.82 -10.16; Al 2.98 -1.88 -10.13; Si -0.21 8.52 6.51; Ni 1.48 -3.79 -9.95; Al 3.03 10.12 -1.98; Ni -1.52 -3.94 -9.90; Ni 4.35 6.11 -7.83; Ni -4.15 8.11 -5.90; Ni -4.13 10.05 -0.03; O -1.11 6.00 9.06; Ni -1.32 10.14 -3.98; Ni 1.53 10.14 -3.97; Ni -4.18 -8.11 -6.18; O 0.30 9.60 5.41; Ni -4.19 -6.09 -8.23; Al -2.44 2.51 -10.54; Al 2.77 1.95 -10.59; Si 0.22 -4.42 10.28; O 1.00 8.32 7.55; Si 4.01 -1.37 10.47; Ni 4.23 3.79 -9.84; Al 0.12 8.10 -8.07; Si 2.13 7.53 8.37; O 0.94 0.25 11.43; Ni -4.16 -3.97 -9.94; Al 0.13 -8.10 -8.16; O -0.45 -3.20 11.05; Si -4.12 3.49 10.26; Al -2.66 8.08 -7.89; Ni -4.16 10.11 -3.99; O 1.40 6.60 9.49; Al 2.94 8.11 -7.82; O -1.53 9.04 7.26; Ni -2.76 5.94 -9.70; Al 0.05 5.94 -10.11; O -2.97 -5.95 9.69; Si 2.22 -7.97 8.39; O -0.84 2.81 -11.42; Al 0.10 10.14 -6.09; Al -2.75 -8.11 -8.20; O 3.67 -0.03 11.28; Al 2.99 -8.12 -8.17; O 3.47 -7.11 8.95; O 4.18 9.70 5.69; Si -0.01 6.24 10.24; Al 0.08 -5.82 -10.52; Si 4.23 -9.21 6.56; O 2.87 -9.09 7.42; O -3.60 2.40 11.31; Al -2.71 10.14 -6.06; Al 2.96 10.14 -6.03; O -3.04 -9.12 7.49; O 0.16 4.93 11.16; Al -2.72 -6.05 -10.24; Al 2.94 -5.96 -10.26; Al 3.20 5.97 -10.19; O 4.28 -1.52 -11.47; O 3.83 4.77 11.07; O 0.48 -5.68 11.30; Ni 1.80 7.99 -9.80; O -3.73 7.08 10.00; Ni -1.55 7.99 -9.99; O 3.03 8.67 9.10; Ni 1.64 -8.08 -10.05; Si -4.24 -6.77 10.27; O 1.49 -8.54 9.70; Ni -1.31 -8.22 -10.05; O -0.82 -9.44 9.02; Ni 1.50 10.13 -8.22; Ni -1.23 10.13 -8.32; Ni -4.17 8.02 -9.60; Si -2.08 -10.12 8.31; O 3.39 -6.02 11.37; Al -3.57 6.12 11.40; O -0.51 7.46 11.22; Ni -4.17 10.10 -8.04; Ni 4.35 -7.98 -10.16; O -3.01 9.50 9.45; Si 0.12 -9.15 10.31; Si -4.21 8.59 9.98; O -0.70 -8.17 11.31; O -3.59 -7.93 11.21; Al 0.15 9.83 -10.57; Al 3.05 9.99 -10.14; Al -2.83 10.07 -10.15; O 0.63 -10.37 11.25; O 4.33 10.33 -11.49"}, "run_times": ["relaxations with the learned potential PET-MAD, which propose the guest's sites, 3 runs (128 to 320 atoms): 65 to 2,059 s each on 16 vCPUs (AMD EPYC, Intel Xeon).", "r²SCAN relaxation, 2 runs (128 atoms): 112 to 140 s each on 8 vCPUs (AMD EPYC).", "r²SCAN single point, with a search for lower electronic states, in the DFT code, 2 runs (128 to 320 atoms): 41 to 438 s each on one H100.", "r²SCAN single point, with a search for lower electronic states, in the DFT code (128 atoms): 210 s on 16 vCPUs (AMD EPYC).", "PBEsol stresses of the perfect crystal, for its lattice, in the DFT code (2 atoms): 5 s on 16 vCPUs (AMD EPYC).", "PBEsol single point, with a search for lower electronic states, in the DFT code (128 atoms): 110 s on 16 vCPUs (AMD EPYC).", "PBEsol single point, with a search for lower electronic states, in the DFT code, 5 runs (128 to 320 atoms): 19 to 124 s each on one H200.", "RPBE stresses of the perfect crystal, for its lattice, in the DFT code (2 atoms): 7 s on 16 vCPUs (AMD EPYC).", "RPBE single point, with a search for lower electronic states, in the DFT code (128 atoms): 96 s on 16 vCPUs (AMD EPYC).", "RPBE single point, with a search for lower electronic states, in the DFT code, 2 runs (128 to 320 atoms): 23 to 139 s each on one H100.", "r²SCAN relaxation, 5 runs (320 atoms): 22 to 69 s each on one H200.", "r²SCAN relaxation, 9 runs (320 atoms): 200 to 527 s each on 16 vCPUs (AMD EPYC, Intel Xeon).", "r²SCAN single point, with a search for lower electronic states, in the DFT code, 10 runs (320 atoms): 94 to 514 s each on one H200.", "RPBE single point, with a search for lower electronic states, in the DFT code, 4 runs (320 atoms): 40 to 150 s each on one H200.", "r²SCAN relaxation, 2 runs (320 atoms): 77 to 84 s each on one H100.", "PBEsol single point, with a search for lower electronic states, in the DFT code (320 atoms): 125 s on one H100."]}